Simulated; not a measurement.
{"formula": "(NH4)2SO4", "space_group": "Pnma", "property": "Bader charges", "method": {"name": "r²SCAN+rVV10, with Bader's analysis of the density", "program": "our DFT code", "known_error": "In our tests on over 100 crystals, our DFT code's and VASP's mean charges of an element differed by 0.01 e in the median, and by about 0.3 e at most, in perchlorates, where our DFT code's match a calculation with all the electrons."}, "notes": ["A Bader charge is not an oxidation state: in a salt it's usually smaller, and in an alloy it also counts how the atoms share the space.", "Our own script averages the atoms' charges, and gives any maximum of the density on a bond between two like atoms of a non-metal or metalloid to those atoms.", "The remaining notes are on the crystal's structure and ground state.", "A real form can lie above another if it is made at high pressure or temperature. DFT can also misrank two forms, as r²SCAN puts rutile above anatase, and hcp Co above bcc.", "In a crystal of molecules, the gap in r²SCAN+rVV10 was typically 35 to 45% narrower than by G₀W₀ in our tests."], "structure": {"cell": {"a": 7.536, "b": 6.148, "c": 10.418}, "sites": [["N", "4c", 0.0761, 0.25, 0.2016], ["N", "4c", 0.3032, 0.25, 0.8997], ["H", "4c", 0.0543, 0.25, 0.2983], ["H", "4c", 0.1681, 0.25, 0.8835], ["H", "4c", 0.3725, 0.25, 0.8145], ["H", "4c", 0.4578, 0.25, 0.3494], ["H", "8d", 0.1514, 0.1157, 0.1787], ["H", "8d", 0.1625, 0.6153, 0.4524], ["S", "4c", 0.2506, 0.25, 0.5746], ["O", "4c", 0.2592, 0.25, 0.4322], ["O", "4c", 0.4318, 0.25, 0.6308], ["O", "8d", 0.1563, 0.0513, 0.6181]], "relaxed_in": "r²SCAN+rVV10", "starting_structure": "a measured one from the Crystallography Open Database"}, "values": {"mean_charges_e": {"N": -1.18, "H": 0.51, "S": 4.05, "O": -1.43}, "mean_basin_volumes_Å3": {"N": 15.3, "H": 2.5, "S": 3.6, "O": 16.7}}, "ground_state": {"method": "r²SCAN+rVV10", "program": "our DFT code", "energy_above_hull_meV_per_atom": 6, "magnetic_order": "none"}, "notes_on_the_results": {"notes": ["The remaining notes are on the crystal's structure and ground state.", "The crystal lies 6 meV per atom above another structure of this formula, a measured one (COD 9009883) in space group Pna2_1."]}, "run_times": {"this_property": ["Our DFT code, r²SCAN+rVV10 single point with Bader charges (60 atoms, 90 k-points): 17 s on 16 vCPUs (AMD EPYC)."]}}